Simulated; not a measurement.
{"formula": "GeS", "space_group": "Pnma", "property": "relaxed structure and ground state", "method": {"name": "r²SCAN", "program": "ABINIT 10.8.3", "in_general": "The crystal is relaxed with density functional theory in ABINIT, a plane-wave PAW code, using r²SCAN, a meta-GGA functional, with spin. DFT starts from a learned potential's guess (PET-MAD or PET-OMat) where that lies near the starting structure, and from the starting structure too where the guess goes far. A few collinear magnetic orders are tried wherever a moment survives, and the relaxation keeps the starting symmetry unless such an order lowers it. All this is at 0 K, for perfectly ordered crystals, without zero-point energy, spin–orbit coupling, a Hubbard U or long-range dispersion forces. ABINIT's PAW files are the JTH set, which was made with PBE."}, "values": {"volume_Å3_per_atom": 22.15, "density_g_per_cm3": 3.92, "formation_energy_eV_per_atom": -0.262, "band_gap_eV": 1.38, "least_direct_gap_eV": 1.38, "magnetic_order": "none"}, "structure": {"cell": {"a": 10.827, "b": 3.596, "c": 4.552}, "sites": [["Ge", "4c", 0.1279, 0.25, 0.1367], ["S", "4c", 0.3449, 0.25, 0.9881]], "relaxed_in": "r²SCAN", "starting_structure": "a measured one from the Crystallography Open Database", "before_relaxation": {"space_group": "Pnma", "cell": {"a": 10.47, "b": 3.641, "c": 4.297}, "sites": [["Ge", "4c", 0.122, 0.25, 0.127], ["S", "4c", 0.3491, 0.25, 0.9989]]}}, "measured": ["Measured at an unlisted temperature: a = 10.470 Å, b = 3.641 Å and c = 4.297 Å (Bissert and Hesse, Acta Crystallographica B 34, 1322, 1978; COD 2107064). The relaxed volume is 8.2% larger. In the measured cell, the relaxed fractional coordinates put every atom within 0.08 Å of its measured place."], "notes_on_the_results": {"notes": ["Relaxed GeS: space group Pnma, 8 atoms in the primitive cell, 22.15 Å³ per atom, 3.92 g/cm³", "Neighbours: Ge has 3 S (2 at 2.42 and 1 at 2.44 Å) [GeS₃ trigonal pyramid]. S has 3 Ge (2 at 2.42 and 1 at 2.44 Å). The shortest Ge–Ge distance is 3.53 Å.", "The strongest bonds, judged by their lengths, form layers, and the shortest contact between those is Ge–S at 3.51 Å.", "Formation energy: −0.262 eV per atom, from Ge (space group Fd-3m) and orthorhombic S₈ (space group Fddd).", "Magnetism: no moments survive from a start with parallel spins.", "Band gap (r²SCAN): 1.38 eV, direct, at Γ."]}, "run_times": {"this_calculation": ["ABINIT, r²SCAN single point (8 atoms, 24 k-points, spin-polarised, light settings): 95 s on 16 vCPUs (AMD EPYC).", "The learned potential PET-OMat, finite-difference Hessian to precondition DFT's relaxation, 2 runs (8 atoms): 8 to 9 s each on 4 vCPUs (AMD EPYC).", "ABINIT, r²SCAN relaxation, 2 runs (8 atoms, 4 steps): 4.0 min (24 k-points) and 9.7 min (120 k-points) on 16 vCPUs.", "ABINIT, r²SCAN single point with band energies (8 atoms, 60 k-points, bands at 120 k-points): 3.5 min on 16 vCPUs (AMD EPYC).", "Together these used 5.0 vCPU-hours."]}}